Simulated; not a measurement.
{"formula": "CsBr4", "space_group": "P2_1/c", "property": "refractive index and optical absorption", "method": {"name": "r²SCAN+rVV10 by independent particles, moved to HSE06's gap, without excitons, local fields, phonons or spin–orbit coupling", "program": "dft", "known_error": "In our tests on 54 crystals with direct gaps over 1.2 eV, it missed the refractive index measured below the gap by 3% on average, while Abbe numbers were about a quarter too high, and absorption near the edge was often only half the measured."}, "notes": ["Local fields, which are strong in a molecule or a molecular ion, would lower the index most along its bonds, and can halve the birefringence.", "The onsets share the error of HSE06's gap. In our tests on 150 semiconductors to which it gave 1 to 4 eV, HSE06 missed the measured gap by 0.3 eV on average, and was up to about 1 eV too narrow in ionic ones.", "Coordinates of k are in the reciprocal axes of the conventional cell.", "The remaining notes are on the crystal's structure and ground state.", "The gap of a halide in r²SCAN+rVV10 is typically 25 to 35% too narrow, by our tests."], "caution": "Some of these results are doubtful; see the notes after them.", "structure": {"cell": {"a": 9.317, "b": 8.063, "c": 10.503, "beta": 114.1}, "sites": [["Cs", "4e", 0.2218, 0.1335, 0.3089], ["Br", "4e", 0.0505, 0.6376, 0.9961], ["Br", "4e", 0.1772, 0.5332, 0.4599], ["Br", "4e", 0.3772, 0.7064, 0.3922], ["Br", "4e", 0.4502, 0.1123, 0.6782]], "relaxed_in": "r²SCAN+rVV10", "starting_structure": "a guess, made by putting other elements into another crystal's structure, and relaxing or resizing it with learned potentials"}, "values": {"refractive_index_at_long_wavelengths": 2.18, "electronic_permittivity": 4.74, "refractive_index_at_589_nm": 2.39, "refractive_index_at_589_nm_by_polarisation": {"at 42° from c": 1.69, "at 18° from a": 2.67, "along b": 2.68}, "birefringence_at_long_wavelengths": 0.736, "birefringence_at_589_nm": 0.99, "abbe_number": 6.1, "onset_of_direct_absorption_at_1_per_μm_eV": 3.12, "onset_above_band_gap_eV": 0.01, "onset_of_direct_absorption_at_10_per_μm_eV": 3.15, "direct_absorption_at_589_nm_per_μm": 0, "efficiency_of_an_ideal_solar_cell_0.5_μm_thick_by_direct_absorption_percent": 3.3}, "ground_state": {"method": "r²SCAN+rVV10", "program": "dft", "energy_above_hull_meV_per_atom": 0, "magnetic_order": "none"}, "notes_on_the_results": {"notes": ["Every transition is moved up by 0.79 eV, which makes the least direct gap 3.12 eV, as in HSE06. That is also its band gap, to within 0.02 eV.", "The transition across r²SCAN+rVV10's least direct gap, at a point near k = (0, 0.41, 0), is weak: its Kane energy 2|p|²/m is 0.49 eV, as a mean over polarisations. That is summed over the 2 transitions within about 0.03 eV of the lowest. The first transition at that point whose mean Kane energy is 1 eV or more lies 0.64 eV higher. But absorption is strong just above that gap, so the transition across the least direct gap doesn't describe the edge.", "Some polarisation reaches 1 per μm at 3.12 eV, and at 3.25 eV all of them do, a spread of 0.13 eV. The first polarisation lies along b and the last at 41° from c, 90° apart.", "Up to 10 eV, the mean ε₂, smoothed by 0.1 eV, has peaks of 18 at 4.0 eV and 3.0 at 4.9 eV.", "Sunlight (AM1.5G) offers 1.3 mA/cm² above the band gap of 3.11 eV, of which a film 500 nm thick on a mirror, with no reflection at its front, absorbs 1.3. With only the radiative loss of a perfect absorber with that gap, a film's efficiency would be 3.3%.", "Spin–orbit coupling, which is left out, narrows the band gap by 0.08 eV, and may move the onsets by as much."]}, "run_times": {"this_property": ["HSE06 single point with band energies (20 atoms, 20 k-points, bands at 8 k-points): 25 s on 32 vCPUs (Intel Xeon).", "r²SCAN+rVV10 single point with independent-particle optics (20 atoms, 30 k-points, 196 bands, k·p interpolation between the k-points): 32 s on 16 vCPUs (Intel Xeon).", "r²SCAN+rVV10 single point with independent-particle optics (20 atoms, 30 k-points, 1 k-point for the optics, 41 empty bands): 44 s on 16 vCPUs (Intel Xeon).", "Together these used 34 vCPU-minutes."]}}